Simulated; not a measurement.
{"material": "Ni₂Ga₃ on Si(001)", "family": "metallic compounds on silicon and germanium", "design": {"semiconductor": "Si", "face": "(001)", "contact": "Ni2Ga3"}, "name": "Ni₂Ga₃ on Si(001)", "semiconductor": "Si", "semiconductor_face": "(001)", "contact": "Ni2Ga3", "contact_structure": "relaxed from COD 7221118", "contact_space_group": "P-3m1", "spin": "none, so any magnetic order is left out", "terminating_element": null, "segregated_element": null, "method": "Periodic cells of alternating semiconductor and contact, each with two interfaces and its own orientation of the contact, which takes the strain. The learned potential PET-MAD chose each cell's endings and arrangement. Our DFT code then relaxed all but the semiconductor's middle in r²SCAN (PAW, 480 eV). A barrier joins r²SCAN's Fermi level to the bulk's HSE06 band edges through the electrostatic potential in that middle, with spin–orbit coupling in the valence edge. It and the interface energy are means of the cell's two interfaces. The interface energy is against the bulk semiconductor and the strained contact, whose strain energy is the learned potential's, at the chemical potentials given, and against the pure element for any added atoms. A relaxation has settled once its forces are under 0.12 eV/Å and the next step promises under 0.03 eV, or once they are under 0.35 eV/Å and two steps have gained under 0.03 eV.", "check_against_measurements": {"summary": "This method failed its comparison with measurements on such contacts. Against published barriers of 12 compound contacts on Si and Ge, half of them sputtered nitrides and most with one reading, it was 0.30 eV off (root mean square). The difference between two contacts was 0.36 eV off, which is worse than the 0.26 eV of predicting none, and had the right sign in only 7 of 18 pairs that differ by 0.2 eV or more. Three of the nitrides, including the worst miss, had an amorphous layer at the interface, which the calculation lacks, but it fails without them too. SiGe and interface energies are unchecked. So these values are this method's, and aren't known to be a real contact's.", "properties": {}}, "notes": ["every interface is clean and at 0 K; the search lets the outer 3 to 4 Å of each crystal mix, which for a reactive metal can take up most or all of the contact, as that may be only 11 Å thick", "the search is short and can miss the lowest arrangement, and the barriers have no image lowering or band bending", "the k-mesh is shifted to leave out the zone's centre, so states at a band's very edge aren't sampled; a negative barrier means that the Fermi level lies in the band, and its size is rough", "VASP supplied the band edges' small steps from the k-mesh to the true extrema, and the spin–orbit shift"], "electron_barrier_eV": 0.55, "hole_barrier_eV": 0.57, "hse06_band_gap_eV": 1.12, "interface_energy_J_per_m2": 0.88, "values_are": "means over the cells", "cells_without_a_result": 0, "barrier_standard_error_eV": 0.07, "barrier_standard_error_is": "from the 0.14 eV by which such a contact's cells usually scatter", "chemical_potentials_against_the_elements_eV": {"Si": 0.0, "Ni": -0.53, "Ga": -0.35}, "cells": [{"contact_face": "(01-11)", "contact_strains_percent": [1.9, 0.8], "area_angstrom2": 74.0, "formula": "Ga41Ni31Si86", "electron_barrier_eV": 0.58, "hole_barrier_eV": 0.54, "interface_energy_J_per_m2": 0.89, "rough_electron_barriers_at_the_semiconductors_upper_and_lower_faces_from_the_field_in_its_middle_eV": [0.65, 0.51], "k_mesh": [4, 4, 1], "largest_force_eV_per_angstrom": 0.088, "relaxation_settled": true, "thickest_mixed_layer_angstrom": 1.0, "contact_atoms": 72, "contact_atoms_over_3.6_angstrom_from_the_semiconductors": 43, "structure_from_the_learned_potential": {"lattice_angstrom": [[3.846, 7.693, 0.0], [-7.693, 3.846, 0.0], [1.555, -2.322, 36.378]], "species": ["Ni", "Ni", "Ni", "Ga", "Ga", "Ga", "Ga", "Ga", "Ga", "Ni", "Ni", "Si", "Ni", "Ga", "Ga", "Ni", "Ni", "Si", "Ni", "Si", "Si", "Si", "Si", "Si", "Si", "Si", "Si", "Si", "Si", "Si", "Si", "Si", "Si", "Si", "Si", "Si", "Si", "Si", "Si", "Si", "Si", "Si", "Si", "Si", "Si", "Si", "Si", "Si", "Si", "Si", "Si", "Si", "Si", "Si", "Si", "Si", "Si", "Si", "Si", "Si", "Si", "Si", "Si", "Si", "Si", "Si", "Si", "Si", "Si", "Si", "Si", "Si", "Si", "Si", "Si", "Si", "Si", "Si", "Si", "Si", "Si", "Si", "Si", "Si", "Si", "Si", "Si", "Si", "Si", "Si", "Si", "Si", "Si", "Si", "Si", "Si", "Si", "Si", "Si", "Si", "Si", "Si", "Si", "Ni", "Ga", "Ga", "Ga", "Ni", "Ni", "Ni", "Ga", "Ga", "Ga", "Ni", "Ni", "Ni", "Ga", "Ga", "Ga", "Ga", "Ga", "Ga", "Ni", "Ni", "Ni", "Ga", "Ga", "Ga", "Ni", "Ni", "Ni", "Ga", "Ga", "Ga", "Ga", "Ga", "Ga", "Ni", "Ni", "Ni", "Ga", "Ga", "Ga", "Ni", "Ni", "Ni", "Ga", "Ga", "Ga", "Ga", "Ga", "Ga", "Ni", "Ni", "Ni", "Ga", "Ga", "Ga"], "cartesian_positions_angstrom": [[-5.721, 7.71, -15.085], [-1.898, 2.569, -15.011], [-1.871, 9.009, -15.014], [-0.461, 4.678, -14.855], [-4.265, 9.833, -14.825], [-4.265, 3.345, -14.714], [-5.171, 5.715, -13.715], [-1.122, 7.19, -13.681], [-1.226, 0.726, -13.639], [-3.688, 7.938, -13.305], [0.218, 2.884, -13.285], [1.714, 4.807, -13.069], [0.17, 9.267, -12.791], [-2.117, 3.466, -12.767], [-2.174, 9.891, -12.765], [-0.552, 5.293, -12.39], [3.165, 6.497, -12.318], [-2.985, 5.966, -12.319], [-4.397, 4.044, -11.993], [-6.899, 4.552, -12.011], [0.878, 7.225, -11.953], [-4.49, 7.764, -11.17], [0.679, 3.757, -11.12], [-3.872, 2.22, -10.568], [-3.922, 5.468, -10.174], [0.006, 5.862, -10.158], [-3.941, 9.755, -10.151], [0.123, 1.806, -10.044], [-1.998, 1.949, -9.01], [-1.878, 9.645, -9.001], [-1.963, 5.76, -8.863], [1.894, 5.823, -8.746], [-5.724, 5.721, -8.67], [-1.94, 7.729, -7.562], [-1.897, 3.822, -7.529], [1.868, 7.784, -7.494], [-5.737, 3.757, -7.442], [-5.749, 7.714, -7.424], [-0.039, 7.71, -6.135], [-3.808, 3.826, -6.119], [-3.815, 7.709, -6.118], [-7.712, 3.849, -6.139], [-0.004, 3.836, -6.117], [0.0, 9.616, -4.76], [-3.846, 5.77, -4.76], [-3.846, 9.616, -4.76], [0.0, 1.923, -4.76], [0.0, 5.77, -4.76], [1.923, 5.77, -3.4], [-1.923, 1.923, -3.4], [-1.923, 5.77, -3.4], [-1.923, 9.616, -3.4], [-5.77, 5.77, -3.4], [1.923, 7.693, -2.04], [-1.923, 3.846, -2.04], [-1.923, 7.693, -2.04], [-5.77, 3.846, -2.04], [-5.77, 7.693, -2.04], [-3.846, 7.693, -0.68], [-7.693, 3.846, -0.68], [0.0, 3.846, -0.68], [0.0, 7.693, -0.68], [-3.846, 3.846, -0.68], [-3.846, 9.616, 0.68], [0.0, 1.923, 0.68], [0.0, 5.77, 0.68], [0.0, 9.616, 0.68], [-3.846, 5.77, 0.68], [-1.923, 5.77, 2.04], [-1.923, 9.616, 2.04], [-5.77, 5.77, 2.04], [1.923, 5.77, 2.04], [-1.923, 1.923, 2.04], [-1.923, 7.693, 3.4], [-5.77, 3.846, 3.4], [-5.77, 7.693, 3.4], [1.923, 7.693, 3.4], [-1.923, 3.846, 3.4], [0.0, 3.846, 4.76], [0.0, 7.693, 4.76], [-3.846, 3.846, 4.76], [-3.846, 7.693, 4.76], [-3.846, 11.539, 4.76], [-0.007, 5.776, 6.058], [0.025, 9.608, 6.172], [-3.909, 5.762, 6.08], [-3.75, 9.632, 6.144], [-0.065, 1.91, 6.178], [-1.965, 5.721, 7.339], [1.941, 5.843, 7.354], [-5.802, 5.722, 7.49], [-1.971, 1.851, 7.652], [-1.834, 9.648, 7.64], [-5.755, 7.76, 8.624], [-1.81, 7.53, 8.801], [-1.993, 3.907, 8.827], [-5.728, 3.934, 9.043], [1.887, 7.533, 9.008], [-3.8, 8.328, 9.772], [0.039, 4.292, 9.9], [-0.038, 6.672, 10.268], [-3.742, 4.423, 10.387], [-3.845, 11.106, 10.379], [-2.596, 6.786, 11.005], [-0.96, 2.09, 11.581], [-0.965, 8.648, 11.635], [-4.936, 7.169, 11.699], [-3.398, 9.258, 11.765], [-3.297, 2.769, 11.937], [0.503, 4.005, 12.057], [-5.6, 3.313, 12.388], [-1.752, 4.578, 12.403], [2.017, 5.859, 12.413], [-4.038, 5.158, 12.678], [-0.297, 6.501, 12.622], [-0.229, 0.023, 12.699], [1.178, 8.587, 13.249], [-6.573, 5.965, 13.298], [-2.705, 7.381, 13.346], [-3.505, 9.759, 14.341], [-3.474, 3.352, 14.37], [0.339, 4.66, 14.402], [-5.895, 4.133, 14.654], [1.804, 6.75, 14.653], [-2.051, 5.443, 14.677], [-0.522, 7.28, 15.12], [-0.522, 0.859, 15.15], [-4.378, 5.98, 15.116], [-2.85, 7.827, 15.712], [-2.838, 1.408, 15.716], [1.011, 2.681, 15.722], [2.421, 4.824, 16.033], [-1.411, 9.942, 16.036], [-1.414, 3.534, 16.05], [1.622, 7.225, 17.129], [-6.054, 4.653, 17.129], [-2.218, 5.943, 17.133], [-0.794, 8.059, 17.442], [-0.78, 1.648, 17.455], [-4.625, 6.776, 17.424], [-3.113, 8.624, 17.986], [-3.108, 2.207, 17.981], [0.744, 3.488, 17.985], [2.263, 5.33, 18.491], [-5.428, 2.752, 18.512], [-1.575, 4.036, 18.516], [-0.157, 6.165, 18.823], [3.69, 7.44, 18.822], [-3.995, 4.869, 18.814], [-0.93, 8.567, 19.914], [-0.986, 2.135, 19.922], [-4.791, 7.29, 19.886], [-3.397, 9.429, 20.277], [-3.379, 2.985, 20.278], [0.493, 4.315, 20.26], [1.985, 6.177, 20.77], [-5.716, 3.577, 20.753], [-1.838, 4.836, 20.767]]}, "structure_relaxed_in_r2scan": {"lattice_angstrom": [[3.846, 7.693, 0.0], [-7.693, 3.846, 0.0], [1.565, -2.338, 36.385]], "species": ["Ni", "Ni", "Ni", "Ga", "Ga", "Ga", "Ga", "Ga", "Ga", "Ni", "Ni", "Si", "Ni", "Ga", "Ga", "Ni", "Ni", "Si", "Ni", "Si", "Si", "Si", "Si", "Si", "Si", "Si", "Si", "Si", "Si", "Si", "Si", "Si", "Si", "Si", "Si", "Si", "Si", "Si", "Si", "Si", "Si", "Si", "Si", "Si", "Si", "Si", "Si", "Si", "Si", "Si", "Si", "Si", "Si", "Si", "Si", "Si", "Si", "Si", "Si", "Si", "Si", "Si", "Si", "Si", "Si", "Si", "Si", "Si", "Si", "Si", "Si", "Si", "Si", "Si", "Si", "Si", "Si", "Si", "Si", "Si", "Si", "Si", "Si", "Si", "Si", "Si", "Si", "Si", "Si", "Si", "Si", "Si", "Si", "Si", "Si", "Si", "Si", "Si", "Si", "Si", "Si", "Si", "Si", "Ni", "Ga", "Ga", "Ga", "Ni", "Ni", "Ni", "Ga", "Ga", "Ga", "Ni", "Ni", "Ni", "Ga", "Ga", "Ga", "Ga", "Ga", "Ga", "Ni", "Ni", "Ni", "Ga", "Ga", "Ga", "Ni", "Ni", "Ni", "Ga", "Ga", "Ga", "Ga", "Ga", "Ga", "Ni", "Ni", "Ni", "Ga", "Ga", "Ga", "Ni", "Ni", "Ni", "Ga", "Ga", "Ga", "Ga", "Ga", "Ga", "Ni", "Ni", "Ni", "Ga", "Ga", "Ga"], "cartesian_positions_angstrom": [[-5.744, 7.732, -15.096], [-1.904, 2.573, -15.018], [-1.878, 9.014, -15.033], [-0.468, 4.683, -14.862], [-4.271, 9.836, -14.817], [-4.275, 3.355, -14.707], [-5.162, 5.741, -13.722], [-1.125, 7.214, -13.674], [-1.223, 0.731, -13.628], [-3.691, 7.922, -13.298], [0.213, 2.885, -13.281], [1.699, 4.814, -13.078], [0.174, 9.283, -12.763], [-2.121, 3.458, -12.772], [-2.175, 9.872, -12.773], [-0.575, 5.295, -12.386], [3.161, 6.456, -12.314], [-2.997, 5.967, -12.282], [-4.432, 4.054, -12.04], [-6.904, 4.532, -12.008], [0.876, 7.22, -11.966], [-4.499, 7.783, -11.168], [0.672, 3.75, -11.126], [-3.886, 2.31, -10.535], [-3.92, 5.331, -10.155], [0.019, 5.862, -10.158], [-3.96, 9.768, -10.13], [0.135, 1.795, -10.038], [-1.999, 1.957, -9.009], [-1.886, 9.651, -8.994], [-1.956, 5.742, -8.866], [1.888, 5.829, -8.726], [-5.711, 5.711, -8.664], [-1.943, 7.724, -7.572], [-1.88, 3.819, -7.516], [1.863, 7.79, -7.486], [-5.735, 3.754, -7.427], [-5.743, 7.712, -7.427], [-0.045, 7.708, -6.135], [-3.801, 3.826, -6.115], [-3.812, 7.709, -6.12], [-7.714, 3.852, -6.132], [0.006, 3.832, -6.112], [0.0, 9.616, -4.76], [-3.846, 5.77, -4.76], [-3.846, 9.616, -4.76], [0.0, 1.923, -4.76], [0.0, 5.77, -4.76], [1.923, 5.77, -3.4], [-1.923, 1.923, -3.4], [-1.923, 5.77, -3.4], [-1.923, 9.616, -3.4], [-5.77, 5.77, -3.4], [1.923, 7.693, -2.04], [-1.923, 3.846, -2.04], [-1.923, 7.693, -2.04], [-5.77, 3.846, -2.04], [-5.77, 7.693, -2.04], [-3.846, 7.693, -0.68], [-7.693, 3.846, -0.68], [0.0, 3.846, -0.68], [0.0, 7.693, -0.68], [-3.846, 3.846, -0.68], [-3.846, 9.616, 0.68], [0.0, 1.923, 0.68], [0.0, 5.77, 0.68], [0.0, 9.616, 0.68], [-3.846, 5.77, 0.68], [-1.923, 5.77, 2.04], [-1.923, 9.616, 2.04], [-5.77, 5.77, 2.04], [1.923, 5.77, 2.04], [-1.923, 1.923, 2.04], [-1.923, 7.693, 3.4], [-5.77, 3.846, 3.4], [-5.77, 7.693, 3.4], [1.923, 7.693, 3.4], [-1.923, 3.846, 3.4], [0.0, 3.846, 4.76], [0.0, 7.693, 4.76], [-3.846, 3.846, 4.76], [-3.846, 7.693, 4.76], [-3.846, 11.539, 4.76], [-0.006, 5.78, 6.054], [0.029, 9.609, 6.159], [-3.897, 5.762, 6.081], [-3.742, 9.638, 6.148], [-0.057, 1.91, 6.17], [-1.951, 5.726, 7.345], [1.943, 5.858, 7.34], [-5.795, 5.723, 7.478], [-1.965, 1.854, 7.635], [-1.81, 9.66, 7.631], [-5.755, 7.77, 8.593], [-1.824, 7.542, 8.805], [-1.986, 3.906, 8.818], [-5.702, 3.95, 9.055], [1.886, 7.538, 9.013], [-3.814, 8.293, 9.775], [0.049, 4.279, 9.885], [-0.048, 6.64, 10.256], [-3.707, 4.461, 10.394], [-3.833, 11.073, 10.363], [-2.634, 6.721, 11.022], [-0.986, 2.117, 11.627], [-0.972, 8.641, 11.632], [-4.953, 7.15, 11.705], [-3.392, 9.244, 11.764], [-3.329, 2.789, 11.959], [0.481, 3.998, 12.061], [-5.616, 3.32, 12.373], [-1.774, 4.589, 12.41], [2.01, 5.839, 12.407], [-4.069, 5.15, 12.77], [-0.308, 6.51, 12.656], [-0.254, 0.013, 12.684], [1.154, 8.592, 13.249], [-6.583, 5.959, 13.297], [-2.706, 7.37, 13.339], [-3.516, 9.75, 14.319], [-3.47, 3.323, 14.365], [0.315, 4.63, 14.379], [-5.905, 4.134, 14.639], [1.786, 6.759, 14.629], [-2.066, 5.45, 14.684], [-0.526, 7.277, 15.119], [-0.52, 0.842, 15.153], [-4.392, 5.985, 15.116], [-2.865, 7.836, 15.706], [-2.835, 1.413, 15.739], [1.005, 2.688, 15.749], [2.403, 4.824, 16.014], [-1.418, 9.94, 16.023], [-1.425, 3.536, 16.063], [1.621, 7.219, 17.129], [-6.058, 4.645, 17.128], [-2.231, 5.948, 17.139], [-0.797, 8.046, 17.44], [-0.773, 1.636, 17.465], [-4.623, 6.77, 17.428], [-3.117, 8.63, 17.977], [-3.106, 2.199, 17.984], [0.74, 3.486, 17.995], [2.261, 5.326, 18.488], [-5.425, 2.743, 18.508], [-1.582, 4.038, 18.524], [-0.162, 6.151, 18.815], [3.699, 7.43, 18.813], [-4.002, 4.867, 18.818], [-0.935, 8.559, 19.917], [-0.989, 2.134, 19.933], [-4.787, 7.288, 19.877], [-3.394, 9.42, 20.28], [-3.383, 2.967, 20.267], [0.49, 4.307, 20.271], [1.988, 6.173, 20.754], [-5.713, 3.567, 20.749], [-1.844, 4.823, 20.771]]}}, {"contact_face": "(10-11)", "contact_strains_percent": [-3.4, -4.4], "area_angstrom2": 88.8, "formula": "Ga49Ni41Si115", "electron_barrier_eV": 0.44, "hole_barrier_eV": 0.68, "interface_energy_J_per_m2": 0.69, "k_mesh": [4, 2, 1], "largest_force_eV_per_angstrom": 0.057, "relaxation_settled": true, "thickest_mixed_layer_angstrom": 0.4, "contact_atoms": 90, "contact_atoms_over_3.6_angstrom_from_the_semiconductors": 51, "structure_from_the_learned_potential": {"lattice_angstrom": [[7.693, 0.0, 0.0], [0.0, 11.539, 0.0], [3.836, 3.99, 38.465]], "species": ["Ni", "Ni", "Ni", "Ni", "Ni", "Ni", "Ni", "Ni", "Ga", "Ga", "Ga", "Ga", "Ga", "Ga", "Ga", "Ga", "Ga", "Ga", "Ga", "Ga", "Ni", "Ni", "Ni", "Ni", "Ni", "Ni", "Ni", "Ni", "Si", "Si", "Si", "Si", "Si", "Si", "Si", "Ni", "Si", "Si", "Si", "Si", "Si", "Si", "Si", "Si", "Si", "Si", "Si", "Si", "Si", "Si", "Si", "Si", "Si", "Si", "Si", "Si", "Si", "Si", "Si", "Si", "Si", "Si", "Si", "Si", "Si", "Si", "Si", "Si", "Si", "Si", "Si", "Si", "Si", "Si", "Si", "Si", "Si", "Si", "Si", "Si", "Si", "Si", "Si", "Si", "Si", "Si", "Si", "Si", "Si", "Si", "Si", "Si", "Si", "Si", "Si", "Si", "Si", "Si", "Si", "Si", "Si", "Si", "Si", "Si", "Si", "Si", "Si", "Si", "Si", "Si", "Si", "Si", "Si", "Si", "Si", "Si", "Si", "Si", "Si", "Si", "Si", "Si", "Si", "Si", "Si", "Si", "Si", "Si", "Si", "Si", "Si", "Si", "Si", "Si", "Si", "Si", "Si", "Si", "Si", "Si", "Si", "Si", "Ga", "Si", "Si", "Ni", "Ni", "Ni", "Ni", "Ni", "Ni", "Ni", "Ni", "Ga", "Ga", "Ga", "Ga", "Ga", "Ga", "Ga", "Ga", "Ga", "Ga", "Ga", "Ga", "Ni", "Ni", "Ni", "Ni", "Ni", "Ni", "Ni", "Ni", "Ga", "Ga", "Ga", "Ga", "Ga", "Ga", "Ga", "Ga", "Ga", "Ga", "Ga", "Ga", "Ni", "Ni", "Ni", "Ni", "Ni", "Ni", "Ni", "Ni", "Ga", "Ga", "Ga", "Ga", "Ga", "Ga", "Ga", "Ga", "Ga", "Ga", "Ga", "Ga"], "cartesian_positions_angstrom": [[3.853, 0.09, -17.013], [7.698, 0.096, -16.959], [1.938, 5.875, -16.945], [5.766, 5.876, -16.947], [1.889, 1.866, -16.852], [5.813, 1.867, -16.852], [3.852, 7.598, -16.834], [7.698, 7.617, -16.806], [3.85, 9.688, -15.614], [1.898, 3.955, -15.559], [5.802, 3.956, -15.559], [3.852, 2.017, -15.546], [1.945, 11.453, -15.481], [5.755, 11.455, -15.479], [7.696, 9.744, -15.41], [5.768, 7.769, -15.423], [1.934, 7.769, -15.422], [7.696, 5.759, -15.268], [7.697, 1.866, -15.271], [3.85, 5.742, -15.246], [2.043, 2.078, -14.004], [5.661, 2.083, -14.0], [5.675, 9.647, -13.906], [2.026, 9.645, -13.904], [7.696, 7.878, -13.879], [7.698, 3.821, -13.872], [3.851, 7.94, -13.795], [3.85, 3.785, -13.79], [5.885, 0.115, -12.941], [1.816, 0.114, -12.942], [1.927, 4.616, -12.897], [5.772, 4.614, -12.897], [5.772, 7.039, -12.889], [1.931, 7.043, -12.886], [3.852, 1.481, -12.609], [0.008, 1.685, -12.588], [3.852, 10.23, -12.578], [7.696, 3.859, -11.602], [7.697, 7.642, -11.591], [3.848, 4.053, -11.497], [3.853, 7.571, -11.499], [7.697, 11.393, -11.403], [3.847, 2.05, -10.31], [3.85, 9.572, -10.308], [7.695, 1.917, -10.207], [0.006, 5.748, -10.178], [7.695, 9.484, -10.151], [3.852, 5.807, -10.037], [1.95, 1.942, -8.901], [5.747, 1.942, -8.902], [5.733, 9.611, -8.874], [1.966, 9.61, -8.874], [5.806, 5.774, -8.779], [1.896, 5.774, -8.78], [5.759, 0.014, -7.524], [1.938, 0.013, -7.524], [1.928, 3.829, -7.47], [5.769, 3.829, -7.47], [5.767, 7.713, -7.461], [1.93, 7.712, -7.461], [3.848, 0.001, -6.137], [3.848, 3.843, -6.112], [3.848, 7.693, -6.106], [0.002, 0.003, -6.151], [0.002, 3.833, -6.116], [0.002, 7.709, -6.112], [3.846, 1.923, -4.76], [3.846, 5.77, -4.76], [3.846, 9.616, -4.76], [0.0, 1.923, -4.76], [0.0, 5.77, -4.76], [0.0, 9.616, -4.76], [5.77, 9.616, -3.4], [5.77, 1.923, -3.4], [5.77, 5.77, -3.4], [1.923, 9.616, -3.4], [1.923, 1.923, -3.4], [1.923, 5.77, -3.4], [5.77, 11.539, -2.04], [5.77, 3.846, -2.04], [5.77, 7.693, -2.04], [1.923, 11.539, -2.04], [1.923, 3.846, -2.04], [1.923, 7.693, -2.04], [0.0, 7.693, -0.68], [0.0, 0.0, -0.68], [0.0, 3.846, -0.68], [3.846, 7.693, -0.68], [3.846, 0.0, -0.68], [3.846, 3.846, -0.68], [0.0, 9.616, 0.68], [0.0, 1.923, 0.68], [0.0, 5.77, 0.68], [3.846, 9.616, 0.68], [3.846, 1.923, 0.68], [3.846, 5.77, 0.68], [1.923, 5.77, 2.04], [1.923, 9.616, 2.04], [1.923, 1.923, 2.04], [5.77, 5.77, 2.04], [5.77, 9.616, 2.04], [5.77, 1.923, 2.04], [1.923, 7.693, 3.4], [1.923, 11.539, 3.4], [1.923, 3.846, 3.4], [5.77, 7.693, 3.4], [5.77, 11.539, 3.4], [5.77, 3.846, 3.4], [3.846, 3.846, 4.76], [3.846, 7.693, 4.76], [3.846, 0.0, 4.76], [0.0, 3.846, 4.76], [0.0, 7.693, 4.76], [0.0, 0.0, 4.76], [3.827, 5.755, 6.114], [3.825, 9.63, 6.12], [3.853, 1.922, 6.138], [7.71, 5.755, 6.114], [7.71, 9.63, 6.12], [7.683, 1.922, 6.138], [5.768, 5.694, 7.428], [5.767, 9.683, 7.435], [1.921, 1.92, 7.496], [1.922, 5.703, 7.515], [5.767, 1.915, 7.527], [1.921, 9.676, 7.53], [5.77, 7.686, 8.615], [1.924, 7.681, 8.791], [5.765, 3.844, 8.901], [5.765, -0.01, 8.914], [1.919, 3.782, 8.93], [1.919, 0.065, 8.943], [7.59, 7.682, 10.037], [3.951, 7.681, 10.038], [7.682, 3.82, 10.285], [3.848, 3.82, 10.287], [7.685, 0.022, 10.303], [3.845, 0.02, 10.305], [7.583, 9.503, 11.53], [3.95, 9.502, 11.53], [7.546, 5.874, 11.543], [3.983, 5.874, 11.545], [1.921, 7.675, 11.684], [4.564, 1.912, 11.652], [6.97, 1.912, 11.653], [3.83, 3.87, 12.622], [0.01, 3.871, 12.623], [7.688, 11.494, 12.677], [3.842, 11.495, 12.678], [1.919, 9.717, 12.7], [1.918, 5.668, 12.763], [5.766, 9.703, 12.811], [5.764, 5.676, 12.903], [5.765, 7.761, 14.049], [1.918, 0.075, 14.122], [0.012, 2.041, 14.151], [3.825, 2.042, 14.151], [5.766, 0.081, 14.155], [1.917, 3.775, 14.244], [0.019, 5.748, 14.26], [3.819, 5.746, 14.259], [1.918, 7.854, 14.296], [5.764, 3.776, 14.301], [3.854, 9.586, 14.339], [7.675, 9.588, 14.342], [3.839, 0.138, 15.608], [-0.001, 0.139, 15.613], [5.764, 5.908, 15.633], [1.92, 5.883, 15.653], [1.919, 1.885, 15.742], [5.766, 1.889, 15.759], [7.683, 7.657, 15.781], [3.847, 7.655, 15.779], [1.918, 3.986, 17.047], [5.763, 4.001, 17.06], [3.841, 9.785, 17.069], [7.687, 9.786, 17.075], [5.764, 7.779, 17.156], [1.919, 7.758, 17.184], [7.689, 1.996, 17.163], [3.841, 1.988, 17.163], [3.845, 5.758, 17.277], [7.681, 5.755, 17.267], [5.763, 11.526, 17.239], [1.918, 11.523, 17.228], [3.846, 7.89, 18.562], [7.684, 7.886, 18.563], [5.76, 2.096, 18.556], [1.923, 2.095, 18.557], [3.84, 3.851, 18.692], [7.689, 3.861, 18.698], [5.76, 9.646, 18.701], [1.922, 9.645, 18.699], [3.841, 5.984, 19.992], [7.686, 5.989, 19.988], [5.747, 0.206, 20.001], [1.933, 0.205, 19.998], [7.688, 9.73, 20.106], [3.841, 9.736, 20.126], [1.926, 3.986, 20.066], [5.756, 3.985, 20.066], [5.756, 7.742, 20.177], [1.923, 7.743, 20.178], [7.686, 1.938, 20.152], [3.839, 1.971, 20.231]]}, "structure_relaxed_in_r2scan": {"lattice_angstrom": [[7.693, 0.0, 0.0], [0.0, 11.539, 0.0], [3.839, 3.951, 38.469]], "species": ["Ni", "Ni", "Ni", "Ni", "Ni", "Ni", "Ni", "Ni", "Ga", "Ga", "Ga", "Ga", "Ga", "Ga", "Ga", "Ga", "Ga", "Ga", "Ga", "Ga", "Ni", "Ni", "Ni", "Ni", "Ni", "Ni", "Ni", "Ni", "Si", "Si", "Si", "Si", "Si", "Si", "Si", "Ni", "Si", "Si", "Si", "Si", "Si", "Si", "Si", "Si", "Si", "Si", "Si", "Si", "Si", "Si", "Si", "Si", "Si", "Si", "Si", "Si", "Si", "Si", "Si", "Si", "Si", "Si", "Si", "Si", "Si", "Si", "Si", "Si", "Si", "Si", "Si", "Si", "Si", "Si", "Si", "Si", "Si", "Si", "Si", "Si", "Si", "Si", "Si", "Si", "Si", "Si", "Si", "Si", "Si", "Si", "Si", "Si", "Si", "Si", "Si", "Si", "Si", "Si", "Si", "Si", "Si", "Si", "Si", "Si", "Si", "Si", "Si", "Si", "Si", "Si", "Si", "Si", "Si", "Si", "Si", "Si", "Si", "Si", "Si", "Si", "Si", "Si", "Si", "Si", "Si", "Si", "Si", "Si", "Si", "Si", "Si", "Si", "Si", "Si", "Si", "Si", "Si", "Si", "Si", "Si", "Si", "Si", "Ga", "Si", "Si", "Ni", "Ni", "Ni", "Ni", "Ni", "Ni", "Ni", "Ni", "Ga", "Ga", "Ga", "Ga", "Ga", "Ga", "Ga", "Ga", "Ga", "Ga", "Ga", "Ga", "Ni", "Ni", "Ni", "Ni", "Ni", "Ni", "Ni", "Ni", "Ga", "Ga", "Ga", "Ga", "Ga", "Ga", "Ga", "Ga", "Ga", "Ga", "Ga", "Ga", "Ni", "Ni", "Ni", "Ni", "Ni", "Ni", "Ni", "Ni", "Ga", "Ga", "Ga", "Ga", "Ga", "Ga", "Ga", "Ga", "Ga", "Ga", "Ga", "Ga"], "cartesian_positions_angstrom": [[3.847, 0.091, -16.997], [7.698, 0.105, -16.958], [1.935, 5.878, -16.958], [5.765, 5.88, -16.962], [1.9, 1.886, -16.854], [5.799, 1.889, -16.856], [3.847, 7.609, -16.841], [7.699, 7.626, -16.809], [3.85, 9.686, -15.612], [1.905, 3.963, -15.548], [5.795, 3.964, -15.546], [3.85, 2.021, -15.543], [1.931, 11.464, -15.485], [5.768, 11.463, -15.488], [7.697, 9.74, -15.419], [5.766, 7.741, -15.411], [1.935, 7.738, -15.404], [7.696, 5.754, -15.296], [7.696, 1.882, -15.291], [3.851, 5.742, -15.273], [2.05, 2.052, -13.99], [5.65, 2.05, -13.992], [5.675, 9.634, -13.911], [2.027, 9.636, -13.911], [7.697, 7.86, -13.884], [7.697, 3.83, -13.886], [3.85, 7.94, -13.791], [3.85, 3.787, -13.805], [5.923, 0.091, -12.939], [1.779, 0.092, -12.939], [1.933, 4.628, -12.884], [5.767, 4.628, -12.887], [5.762, 7.039, -12.868], [1.939, 7.038, -12.865], [3.851, 1.393, -12.62], [0.002, 1.695, -12.577], [3.851, 10.287, -12.582], [7.697, 3.852, -11.606], [7.696, 7.65, -11.589], [3.85, 4.04, -11.489], [3.85, 7.593, -11.481], [7.698, 11.4, -11.372], [3.851, 2.02, -10.327], [3.85, 9.597, -10.309], [7.696, 1.905, -10.199], [0.003, 5.742, -10.182], [7.695, 9.481, -10.141], [3.85, 5.81, -10.05], [1.953, 1.932, -8.908], [5.747, 1.932, -8.907], [5.732, 9.61, -8.871], [1.966, 9.61, -8.872], [5.804, 5.771, -8.783], [1.896, 5.771, -8.785], [5.759, 0.011, -7.521], [1.937, 0.01, -7.522], [1.933, 3.821, -7.48], [5.765, 3.821, -7.478], [5.763, 7.71, -7.464], [1.934, 7.71, -7.465], [3.848, 0.0, -6.134], [3.848, 3.843, -6.114], [3.848, 7.692, -6.105], [0.002, 0.004, -6.151], [0.002, 3.831, -6.123], [0.002, 7.71, -6.116], [3.846, 1.923, -4.76], [3.846, 5.77, -4.76], [3.846, 9.616, -4.76], [0.0, 1.923, -4.76], [0.0, 5.77, -4.76], [0.0, 9.616, -4.76], [5.77, 9.616, -3.4], [5.77, 1.923, -3.4], [5.77, 5.77, -3.4], [1.923, 9.616, -3.4], [1.923, 1.923, -3.4], [1.923, 5.77, -3.4], [5.77, 11.539, -2.04], [5.77, 3.846, -2.04], [5.77, 7.693, -2.04], [1.923, 11.539, -2.04], [1.923, 3.846, -2.04], [1.923, 7.693, -2.04], [0.0, 7.693, -0.68], [0.0, 0.0, -0.68], [0.0, 3.846, -0.68], [3.846, 7.693, -0.68], [3.846, 0.0, -0.68], [3.846, 3.846, -0.68], [0.0, 9.616, 0.68], [0.0, 1.923, 0.68], [0.0, 5.77, 0.68], [3.846, 9.616, 0.68], [3.846, 1.923, 0.68], [3.846, 5.77, 0.68], [1.923, 5.77, 2.04], [1.923, 9.616, 2.04], [1.923, 1.923, 2.04], [5.77, 5.77, 2.04], [5.77, 9.616, 2.04], [5.77, 1.923, 2.04], [1.923, 7.693, 3.4], [1.923, 11.539, 3.4], [1.923, 3.846, 3.4], [5.77, 7.693, 3.4], [5.77, 11.539, 3.4], [5.77, 3.846, 3.4], [3.846, 3.846, 4.76], [3.846, 7.693, 4.76], [3.846, 0.0, 4.76], [0.0, 3.846, 4.76], [0.0, 7.693, 4.76], [0.0, 0.0, 4.76], [3.828, 5.755, 6.113], [3.826, 9.631, 6.118], [3.857, 1.922, 6.14], [7.71, 5.755, 6.113], [7.712, 9.631, 6.118], [7.681, 1.922, 6.14], [5.769, 5.689, 7.43], [5.769, 9.691, 7.437], [1.922, 1.927, 7.493], [1.922, 5.709, 7.509], [5.769, 1.92, 7.537], [1.922, 9.682, 7.521], [5.768, 7.687, 8.615], [1.922, 7.691, 8.778], [5.769, 3.847, 8.912], [5.769, -0.004, 8.92], [1.922, 3.793, 8.923], [1.922, 0.068, 8.932], [7.587, 7.679, 10.056], [3.949, 7.679, 10.056], [7.692, 3.812, 10.287], [3.845, 3.812, 10.286], [7.694, 0.033, 10.3], [3.842, 0.032, 10.298], [7.612, 9.522, 11.518], [3.923, 9.523, 11.517], [7.564, 5.868, 11.549], [3.969, 5.868, 11.549], [1.923, 7.686, 11.748], [4.567, 1.926, 11.645], [6.966, 1.926, 11.647], [3.835, 3.874, 12.63], [0.004, 3.874, 12.631], [7.68, 11.506, 12.676], [3.852, 11.506, 12.673], [1.921, 9.746, 12.697], [1.919, 5.666, 12.769], [5.767, 9.728, 12.777], [5.766, 5.686, 12.892], [5.765, 7.771, 14.051], [1.921, 0.108, 14.094], [0.002, 2.039, 14.15], [3.838, 2.038, 14.148], [5.766, 0.092, 14.147], [1.92, 3.778, 14.229], [0.015, 5.774, 14.249], [3.825, 5.774, 14.248], [1.919, 7.882, 14.339], [5.766, 3.793, 14.297], [3.867, 9.597, 14.334], [7.666, 9.596, 14.335], [3.839, 0.143, 15.615], [0.001, 0.142, 15.614], [5.765, 5.905, 15.65], [1.921, 5.88, 15.65], [1.921, 1.899, 15.733], [5.765, 1.902, 15.757], [7.681, 7.67, 15.785], [3.85, 7.669, 15.784], [1.923, 3.982, 17.052], [5.764, 3.996, 17.068], [3.838, 9.788, 17.084], [7.694, 9.789, 17.088], [5.765, 7.786, 17.156], [1.92, 7.749, 17.194], [7.692, 2.005, 17.158], [3.841, 1.995, 17.169], [3.846, 5.749, 17.272], [7.686, 5.746, 17.26], [5.767, 11.52, 17.231], [1.92, 11.517, 17.221], [3.848, 7.872, 18.553], [7.684, 7.868, 18.551], [5.766, 2.074, 18.55], [1.921, 2.07, 18.552], [3.839, 3.847, 18.712], [7.692, 3.855, 18.712], [5.761, 9.638, 18.707], [1.924, 9.634, 18.708], [3.844, 5.97, 20.012], [7.687, 5.969, 19.994], [5.749, 0.193, 20.007], [1.936, 0.191, 20.007], [7.688, 9.7, 20.108], [3.844, 9.703, 20.13], [1.927, 3.963, 20.076], [5.758, 3.963, 20.07], [5.764, 7.714, 20.166], [1.921, 7.715, 20.168], [7.691, 1.922, 20.146], [3.84, 1.954, 20.23]]}}, {"contact_face": "(10-11)", "contact_strains_percent": [1.9, 0.8], "area_angstrom2": 74.0, "formula": "Ga36Ni32Si86", "electron_barrier_eV": 0.64, "hole_barrier_eV": 0.48, "interface_energy_J_per_m2": 1.04, "rough_electron_barriers_at_the_semiconductors_upper_and_lower_faces_from_the_field_in_its_middle_eV": [0.53, 0.75], "k_mesh": [4, 4, 1], "largest_force_eV_per_angstrom": 0.077, "relaxation_settled": true, "thickest_mixed_layer_angstrom": 1.2, "contact_atoms": 68, "contact_atoms_over_3.6_angstrom_from_the_semiconductors": 40, "structure_from_the_learned_potential": {"lattice_angstrom": [[3.846, 7.693, 0.0], [-7.693, 3.846, 0.0], [0.341, -2.055, 35.411]], "species": ["Ni", "Ni", "Ni", "Ni", "Ni", "Ni", "Ga", "Ga", "Ga", "Ga", "Ga", "Ga", "Ga", "Ga", "Ga", "Ni", "Ni", "Ni", "Ni", "Ni", "Ni", "Si", "Si", "Si", "Si", "Si", "Si", "Si", "Si", "Si", "Si", "Si", "Si", "Si", "Si", "Si", "Si", "Si", "Si", "Si", "Si", "Si", "Si", "Si", "Si", "Si", "Si", "Si", "Si", "Si", "Si", "Si", "Si", "Si", "Si", "Si", "Si", "Si", "Si", "Si", "Si", "Si", "Si", "Si", "Si", "Si", "Si", "Si", "Si", "Si", "Si", "Si", "Si", "Si", "Si", "Si", "Si", "Si", "Si", "Si", "Si", "Si", "Si", "Si", "Si", "Si", "Si", "Si", "Si", "Si", "Si", "Si", "Si", "Si", "Si", "Si", "Si", "Si", "Si", "Si", "Si", "Ni", "Si", "Si", "Si", "Ni", "Si", "Si", "Si", "Ni", "Ni", "Ni", "Ni", "Ni", "Ni", "Ga", "Ga", "Ga", "Ga", "Ga", "Ga", "Ga", "Ga", "Ga", "Ni", "Ni", "Ni", "Ni", "Ni", "Ni", "Ga", "Ga", "Ga", "Ga", "Ga", "Ga", "Ga", "Ga", "Ga", "Ni", "Ni", "Ni", "Ni", "Ni", "Ni", "Ga", "Ga", "Ga", "Ga", "Ga", "Ga", "Ga", "Ga", "Ga"], "cartesian_positions_angstrom": [[-1.781, 3.828, -15.078], [2.077, 5.186, -14.975], [-1.796, 10.258, -14.988], [-4.278, 4.963, -14.925], [-0.419, 6.256, -14.869], [3.445, 7.49, -14.804], [0.213, 4.25, -13.648], [-1.202, 8.334, -13.601], [-1.221, 1.851, -13.592], [-3.662, 3.024, -13.606], [-2.417, 5.768, -13.596], [-5.03, 7.161, -13.514], [-6.197, 4.367, -13.45], [1.556, 6.978, -13.346], [-3.652, 9.476, -13.317], [-0.45, 6.27, -12.329], [-4.303, 5.273, -12.322], [0.728, 2.414, -12.228], [0.69, 8.91, -12.11], [3.477, 7.749, -11.981], [-3.146, 7.648, -11.809], [-0.665, 3.972, -11.287], [-3.048, 3.722, -11.286], [-1.083, 7.898, -10.99], [-3.801, 9.714, -10.588], [-0.027, 1.599, -10.284], [-3.81, 6.011, -10.269], [-0.062, 5.866, -10.067], [-3.769, 1.984, -9.947], [2.03, 5.77, -8.998], [-5.773, 5.772, -8.933], [-2.031, 9.708, -8.908], [-1.994, 5.78, -8.756], [-1.809, 1.838, -8.74], [1.912, 3.86, -7.572], [-5.758, 3.897, -7.494], [-1.968, 7.764, -7.491], [1.966, 7.596, -7.463], [-1.91, 3.825, -7.442], [-0.008, 7.691, -6.145], [-3.848, 3.837, -6.116], [-3.883, 7.703, -6.137], [-7.666, 3.841, -6.108], [0.029, 3.856, -6.129], [0.0, 9.616, -4.76], [-3.846, 5.77, -4.76], [-3.846, 9.616, -4.76], [0.0, 1.923, -4.76], [0.0, 5.77, -4.76], [1.923, 5.77, -3.4], [-1.923, 1.923, -3.4], [-1.923, 5.77, -3.4], [-1.923, 9.616, -3.4], [-5.77, 5.77, -3.4], [1.923, 7.693, -2.04], [-1.923, 3.846, -2.04], [-1.923, 7.693, -2.04], [-5.77, 3.846, -2.04], [-5.77, 7.693, -2.04], [-3.846, 7.693, -0.68], [-7.693, 3.846, -0.68], [0.0, 3.846, -0.68], [0.0, 7.693, -0.68], [-3.846, 3.846, -0.68], [-3.846, 9.616, 0.68], [0.0, 1.923, 0.68], [0.0, 5.77, 0.68], [0.0, 9.616, 0.68], [-3.846, 5.77, 0.68], [-1.923, 5.77, 2.04], [-1.923, 9.616, 2.04], [-5.77, 5.77, 2.04], [1.923, 5.77, 2.04], [-1.923, 1.923, 2.04], [-1.923, 7.693, 3.4], [-5.77, 3.846, 3.4], [-5.77, 7.693, 3.4], [1.923, 7.693, 3.4], [-1.923, 3.846, 3.4], [0.0, 3.846, 4.76], [0.0, 7.693, 4.76], [-3.846, 3.846, 4.76], [-3.846, 7.693, 4.76], [-3.846, 11.539, 4.76], [-0.009, 5.801, 6.124], [-0.022, 9.575, 6.173], [-3.855, 5.785, 6.115], [-3.839, 9.62, 6.157], [0.027, 1.91, 6.068], [-1.857, 1.784, 7.418], [-5.786, 5.825, 7.452], [-1.94, 5.798, 7.474], [1.904, 5.904, 7.477], [-1.949, 9.547, 7.605], [-1.936, 3.752, 8.585], [1.922, 3.967, 8.71], [-5.847, 3.872, 8.776], [2.035, 7.73, 9.03], [-1.927, 7.26, 9.362], [-0.062, 3.909, 9.92], [-3.776, 3.301, 9.897], [-1.888, 9.404, 9.973], [-4.034, 7.847, 10.269], [0.439, 8.591, 10.615], [-3.936, 11.176, 10.695], [-5.533, 4.278, 10.968], [-3.53, 5.483, 11.061], [0.579, 2.007, 11.14], [-1.167, 5.711, 11.166], [-1.279, 7.909, 11.91], [-1.465, 1.573, 11.969], [-3.808, 9.246, 11.992], [-5.143, 6.723, 12.046], [-3.844, 2.608, 12.074], [-0.028, 3.971, 12.202], [3.095, 7.436, 13.352], [1.886, 4.842, 13.348], [-1.972, 9.928, 13.343], [-2.035, 3.522, 13.396], [-4.639, 4.828, 13.436], [-3.228, 7.304, 13.53], [0.622, 8.502, 13.544], [-0.755, 6.23, 13.569], [0.584, 2.151, 13.71], [-3.934, 9.408, 14.736], [-3.956, 2.949, 14.773], [-0.11, 4.256, 14.799], [1.245, 6.608, 14.929], [-6.463, 4.044, 14.942], [-2.628, 5.342, 14.954], [-3.329, 7.492, 16.181], [0.511, 8.756, 16.193], [0.516, 2.395, 16.267], [-4.579, 4.798, 16.294], [-0.718, 6.063, 16.32], [3.121, 7.383, 16.265], [-1.986, 9.844, 16.33], [-1.995, 3.434, 16.318], [1.894, 4.737, 16.331], [-6.547, 4.309, 17.612], [-2.709, 5.602, 17.608], [1.165, 6.875, 17.608], [-1.365, 7.955, 17.732], [-1.351, 1.547, 17.711], [-5.187, 6.693, 17.732], [-2.069, 10.116, 19.017], [-2.07, 3.696, 18.968], [1.79, 5.004, 19.037], [-3.322, 7.448, 19.087], [0.504, 8.749, 19.026], [0.534, 2.353, 19.047], [-4.58, 4.821, 19.189], [-0.725, 6.067, 19.149], [3.143, 7.34, 19.155]]}, "structure_relaxed_in_r2scan": {"lattice_angstrom": [[3.846, 7.693, 0.0], [-7.693, 3.846, 0.0], [0.353, -2.087, 35.411]], "species": ["Ni", "Ni", "Ni", "Ni", "Ni", "Ni", "Ga", "Ga", "Ga", "Ga", "Ga", "Ga", "Ga", "Ga", "Ga", "Ni", "Ni", "Ni", "Ni", "Ni", "Ni", "Si", "Si", "Si", "Si", "Si", "Si", "Si", "Si", "Si", "Si", "Si", "Si", "Si", "Si", "Si", "Si", "Si", "Si", "Si", "Si", "Si", "Si", "Si", "Si", "Si", "Si", "Si", "Si", "Si", "Si", "Si", "Si", "Si", "Si", "Si", "Si", "Si", "Si", "Si", "Si", "Si", "Si", "Si", "Si", "Si", "Si", "Si", "Si", "Si", "Si", "Si", "Si", "Si", "Si", "Si", "Si", "Si", "Si", "Si", "Si", "Si", "Si", "Si", "Si", "Si", "Si", "Si", "Si", "Si", "Si", "Si", "Si", "Si", "Si", "Si", "Si", "Si", "Si", "Si", "Si", "Ni", "Si", "Si", "Si", "Ni", "Si", "Si", "Si", "Ni", "Ni", "Ni", "Ni", "Ni", "Ni", "Ga", "Ga", "Ga", "Ga", "Ga", "Ga", "Ga", "Ga", "Ga", "Ni", "Ni", "Ni", "Ni", "Ni", "Ni", "Ga", "Ga", "Ga", "Ga", "Ga", "Ga", "Ga", "Ga", "Ga", "Ni", "Ni", "Ni", "Ni", "Ni", "Ni", "Ga", "Ga", "Ga", "Ga", "Ga", "Ga", "Ga", "Ga", "Ga"], "cartesian_positions_angstrom": [[-1.782, 3.845, -15.091], [2.069, 5.198, -14.959], [-1.805, 10.278, -14.981], [-4.265, 4.983, -14.927], [-0.41, 6.264, -14.872], [3.427, 7.501, -14.791], [0.207, 4.26, -13.634], [-1.213, 8.345, -13.6], [-1.231, 1.866, -13.594], [-3.659, 3.052, -13.611], [-2.412, 5.808, -13.606], [-5.033, 7.153, -13.505], [-6.198, 4.391, -13.447], [1.55, 6.994, -13.323], [-3.643, 9.481, -13.325], [-0.446, 6.26, -12.328], [-4.27, 5.265, -12.328], [0.69, 2.41, -12.228], [0.661, 8.948, -12.108], [3.495, 7.727, -11.974], [-3.14, 7.654, -11.804], [-0.667, 3.953, -11.255], [-3.053, 3.705, -11.275], [-1.062, 7.898, -10.993], [-3.79, 9.687, -10.578], [-0.018, 1.608, -10.267], [-3.828, 6.03, -10.277], [-0.06, 5.856, -10.061], [-3.772, 1.993, -9.922], [2.04, 5.757, -8.996], [-5.768, 5.768, -8.919], [-2.046, 9.708, -8.887], [-2.01, 5.754, -8.766], [-1.804, 1.834, -8.727], [1.906, 3.857, -7.557], [-5.756, 3.895, -7.474], [-1.979, 7.745, -7.493], [1.976, 7.585, -7.464], [-1.911, 3.818, -7.434], [-0.007, 7.686, -6.152], [-3.845, 3.835, -6.108], [-3.885, 7.698, -6.132], [-7.666, 3.842, -6.101], [0.024, 3.86, -6.123], [0.0, 9.616, -4.76], [-3.846, 5.77, -4.76], [-3.846, 9.616, -4.76], [0.0, 1.923, -4.76], [0.0, 5.77, -4.76], [1.923, 5.77, -3.4], [-1.923, 1.923, -3.4], [-1.923, 5.77, -3.4], [-1.923, 9.616, -3.4], [-5.77, 5.77, -3.4], [1.923, 7.693, -2.04], [-1.923, 3.846, -2.04], [-1.923, 7.693, -2.04], [-5.77, 3.846, -2.04], [-5.77, 7.693, -2.04], [-3.846, 7.693, -0.68], [-7.693, 3.846, -0.68], [0.0, 3.846, -0.68], [0.0, 7.693, -0.68], [-3.846, 3.846, -0.68], [-3.846, 9.616, 0.68], [0.0, 1.923, 0.68], [0.0, 5.77, 0.68], [0.0, 9.616, 0.68], [-3.846, 5.77, 0.68], [-1.923, 5.77, 2.04], [-1.923, 9.616, 2.04], [-5.77, 5.77, 2.04], [1.923, 5.77, 2.04], [-1.923, 1.923, 2.04], [-1.923, 7.693, 3.4], [-5.77, 3.846, 3.4], [-5.77, 7.693, 3.4], [1.923, 7.693, 3.4], [-1.923, 3.846, 3.4], [0.0, 3.846, 4.76], [0.0, 7.693, 4.76], [-3.846, 3.846, 4.76], [-3.846, 7.693, 4.76], [-3.846, 11.539, 4.76], [-0.012, 5.795, 6.118], [-0.021, 9.576, 6.177], [-3.854, 5.785, 6.108], [-3.835, 9.613, 6.148], [0.023, 1.915, 6.069], [-1.853, 1.795, 7.43], [-5.785, 5.837, 7.444], [-1.947, 5.815, 7.469], [1.905, 5.897, 7.465], [-1.952, 9.535, 7.588], [-1.928, 3.775, 8.595], [1.941, 3.973, 8.724], [-5.824, 3.867, 8.723], [2.02, 7.716, 9.033], [-1.925, 7.305, 9.347], [-0.051, 3.964, 9.922], [-3.802, 3.31, 9.854], [-1.855, 9.452, 9.965], [-4.023, 7.771, 10.302], [0.475, 8.64, 10.638], [-4.009, 11.186, 10.748], [-5.628, 4.243, 10.936], [-3.547, 5.32, 11.165], [0.554, 2.033, 11.102], [-1.202, 5.762, 11.151], [-1.25, 7.966, 11.938], [-1.458, 1.566, 11.987], [-3.808, 9.223, 12.0], [-5.154, 6.687, 12.037], [-3.834, 2.681, 12.082], [-0.023, 4.011, 12.208], [3.08, 7.431, 13.375], [1.903, 4.814, 13.36], [-1.982, 9.953, 13.326], [-2.026, 3.562, 13.39], [-4.634, 4.866, 13.5], [-3.209, 7.313, 13.535], [0.609, 8.517, 13.548], [-0.731, 6.223, 13.542], [0.588, 2.165, 13.68], [-3.926, 9.415, 14.751], [-3.955, 2.94, 14.768], [-0.115, 4.267, 14.821], [1.255, 6.616, 14.937], [-6.455, 4.053, 14.95], [-2.617, 5.363, 14.984], [-3.325, 7.497, 16.192], [0.522, 8.761, 16.195], [0.524, 2.392, 16.252], [-4.57, 4.8, 16.3], [-0.705, 6.067, 16.327], [3.132, 7.381, 16.265], [-1.978, 9.846, 16.322], [-1.984, 3.439, 16.308], [1.902, 4.741, 16.33], [-6.543, 4.308, 17.624], [-2.706, 5.611, 17.622], [1.173, 6.88, 17.617], [-1.358, 7.948, 17.73], [-1.339, 1.544, 17.696], [-5.19, 6.689, 17.74], [-2.056, 10.114, 19.03], [-2.062, 3.69, 18.961], [1.796, 4.998, 19.046], [-3.319, 7.446, 19.096], [0.507, 8.744, 19.026], [0.537, 2.342, 19.05], [-4.56, 4.815, 19.187], [-0.713, 6.056, 19.154], [3.15, 7.33, 19.149]]}}, {"contact_face": "(01-11)", "contact_strains_percent": [-3.4, -4.4], "area_angstrom2": 88.8, "formula": "Ga56Ni43Si96", "electron_barrier_eV": 0.52, "hole_barrier_eV": 0.6, "interface_energy_J_per_m2": 0.9, "rough_electron_barriers_at_the_semiconductors_upper_and_lower_faces_from_the_field_in_its_middle_eV": [0.6, 0.44], "depth_of_the_deepest_atom_whose_bonding_differs_from_the_bulks_angstrom": 4.1, "k_mesh": [4, 2, 1], "largest_force_eV_per_angstrom": 0.031, "relaxation_settled": true, "thickest_mixed_layer_angstrom": 0.8, "contact_atoms": 99, "contact_atoms_over_3.6_angstrom_from_the_semiconductors": 68, "structure_from_the_learned_potential": {"lattice_angstrom": [[7.693, 0.0, 0.0], [0.0, 11.539, 0.0], [0.006, -0.211, 36.073]], "species": ["Ga", "Ga", "Ga", "Ga", "Ni", "Ni", "Ni", "Ni", "Ga", "Ga", "Ga", "Ga", "Ni", "Ni", "Ni", "Ni", "Ga", "Ga", "Ga", "Ga", "Ga", "Ga", "Ga", "Ga", "Ni", "Ni", "Ni", "Ni", "Si", "Si", "Si", "Si", "Ni", "Si", "Si", "Ni", "Si", "Si", "Si", "Si", "Si", "Si", "Si", "Si", "Si", "Si", "Si", "Si", "Si", "Si", "Si", "Si", "Si", "Si", "Si", "Si", "Si", "Si", "Si", "Si", "Si", "Si", "Si", "Si", "Si", "Si", "Si", "Si", "Si", "Si", "Si", "Si", "Si", "Si", "Si", "Si", "Si", "Si", "Si", "Si", "Si", "Si", "Si", "Si", "Si", "Si", "Si", "Si", "Si", "Si", "Si", "Si", "Si", "Si", "Si", "Si", "Si", "Si", "Si", "Si", "Si", "Si", "Si", "Si", "Si", "Si", "Si", "Si", "Si", "Si", "Si", "Si", "Si", "Si", "Si", "Si", "Si", "Si", "Si", "Si", "Si", "Si", "Si", "Si", "Si", "Si", "Ni", "Ni", "Ni", "Ni", "Ni", "Ga", "Ga", "Ga", "Ga", "Ga", "Ga", "Ga", "Ga", "Ni", "Ni", "Ni", "Ni", "Ga", "Ga", "Ga", "Ga", "Ni", "Ni", "Ni", "Ni", "Ga", "Ga", "Ga", "Ga", "Ga", "Ga", "Ga", "Ga", "Ni", "Ni", "Ni", "Ni", "Ga", "Ga", "Ga", "Ga", "Ni", "Ni", "Ni", "Ni", "Ga", "Ga", "Ga", "Ga", "Ga", "Ga", "Ga", "Ga", "Ni", "Ni", "Ni", "Ni", "Ga", "Ga", "Ga", "Ga", "Ni", "Ni", "Ni", "Ni", "Ga", "Ga", "Ga", "Ga"], "cartesian_positions_angstrom": [[1.907, 1.776, -14.608], [5.766, 1.768, -14.608], [3.823, 7.611, -14.568], [0.007, 7.607, -14.556], [5.76, 6.116, -14.288], [1.916, 6.122, -14.285], [3.843, 0.268, -14.214], [7.684, 0.281, -14.204], [3.833, 4.841, -13.781], [7.689, 4.851, -13.755], [1.914, 10.676, -13.522], [5.769, 10.667, -13.512], [5.76, 3.63, -13.214], [1.911, 3.64, -13.176], [3.827, 9.423, -12.867], [0.011, 9.398, -12.857], [3.822, 2.183, -12.848], [-0.002, 2.217, -12.81], [5.742, 7.949, -12.767], [1.933, 7.889, -12.672], [5.746, 5.559, -11.836], [1.939, 5.526, -11.765], [7.662, 11.454, -11.485], [3.892, 11.447, -11.486], [3.837, 4.088, -11.482], [7.648, 4.172, -11.412], [1.908, 9.793, -11.21], [5.806, 9.776, -11.194], [0.033, 8.683, -10.529], [3.824, 8.881, -10.487], [3.835, 2.121, -10.257], [7.648, 2.166, -10.245], [5.561, 7.417, -10.211], [0.052, 6.129, -10.125], [3.901, 5.801, -10.022], [5.633, 3.808, -9.844], [5.82, 9.588, -8.969], [1.909, 9.57, -8.975], [1.899, 1.97, -8.921], [5.756, 1.758, -8.892], [1.946, 5.855, -8.703], [5.922, 5.741, -8.615], [1.912, -0.007, -7.598], [5.767, 11.448, -7.493], [1.914, 3.846, -7.492], [5.775, 7.76, -7.449], [5.77, 3.694, -7.444], [1.939, 7.787, -7.444], [3.811, -0.017, -6.158], [3.83, 3.842, -6.121], [3.851, 7.713, -6.1], [0.024, -0.014, -6.152], [0.012, 3.835, -6.116], [0.016, 7.713, -6.105], [3.846, 1.923, -4.76], [3.846, 5.77, -4.76], [3.846, 9.616, -4.76], [0.0, 1.923, -4.76], [0.0, 5.77, -4.76], [0.0, 9.616, -4.76], [5.77, 9.616, -3.4], [5.77, 1.923, -3.4], [5.77, 5.77, -3.4], [1.923, 9.616, -3.4], [1.923, 1.923, -3.4], [1.923, 5.77, -3.4], [5.77, 11.539, -2.04], [5.77, 3.846, -2.04], [5.77, 7.693, -2.04], [1.923, 11.539, -2.04], [1.923, 3.846, -2.04], [1.923, 7.693, -2.04], [0.0, 7.693, -0.68], [0.0, 0.0, -0.68], [0.0, 3.846, -0.68], [3.846, 7.693, -0.68], [3.846, 0.0, -0.68], [3.846, 3.846, -0.68], [0.0, 9.616, 0.68], [0.0, 1.923, 0.68], [0.0, 5.77, 0.68], [3.846, 9.616, 0.68], [3.846, 1.923, 0.68], [3.846, 5.77, 0.68], [1.923, 5.77, 2.04], [1.923, 9.616, 2.04], [1.923, 1.923, 2.04], [5.77, 5.77, 2.04], [5.77, 9.616, 2.04], [5.77, 1.923, 2.04], [1.923, 7.693, 3.4], [1.923, 11.539, 3.4], [1.923, 3.846, 3.4], [5.77, 7.693, 3.4], [5.77, 11.539, 3.4], [5.77, 3.846, 3.4], [3.846, 3.846, 4.76], [3.846, 7.693, 4.76], [3.846, 0.0, 4.76], [0.0, 3.846, 4.76], [0.0, 7.693, 4.76], [0.0, 0.0, 4.76], [3.844, 5.77, 6.112], [3.846, 9.638, 6.172], [3.844, 1.905, 6.094], [7.692, 5.77, 6.112], [7.691, 9.638, 6.173], [7.691, 1.905, 6.094], [5.768, 1.876, 7.436], [1.921, 1.866, 7.435], [1.921, 5.771, 7.47], [5.768, 5.788, 7.462], [5.768, 9.697, 7.582], [1.922, 9.672, 7.576], [1.92, 3.798, 8.727], [5.766, 3.804, 8.724], [5.768, 7.704, 8.827], [1.922, 7.673, 8.857], [1.918, 0.094, 8.981], [5.765, 0.111, 8.986], [3.835, 3.5, 10.098], [0.002, 3.499, 10.098], [0.056, 7.62, 10.255], [3.787, 7.621, 10.256], [7.687, 1.044, 10.523], [3.844, 1.044, 10.524], [5.768, 6.773, 10.878], [1.919, 11.515, 11.182], [5.766, 11.501, 11.185], [0.076, 5.493, 11.428], [3.765, 5.492, 11.429], [3.817, 9.828, 11.444], [0.021, 9.827, 11.444], [5.766, 4.219, 11.711], [1.919, 4.098, 11.805], [5.766, 1.817, 12.68], [1.92, 1.768, 12.735], [3.856, 7.469, 12.8], [7.678, 7.468, 12.801], [7.681, 0.3, 12.835], [3.851, 0.3, 12.836], [1.92, 6.051, 13.179], [5.766, 6.036, 13.226], [5.767, 10.559, 13.486], [1.921, 10.57, 13.495], [0.011, 4.837, 13.772], [3.828, 4.837, 13.772], [7.69, 9.409, 14.18], [3.845, 9.409, 14.18], [5.766, 3.587, 14.258], [1.92, 3.55, 14.307], [3.858, 2.076, 14.566], [7.673, 2.076, 14.566], [1.92, 7.911, 14.592], [5.766, 7.915, 14.609], [5.765, 5.55, 15.697], [7.687, 11.32, 15.596], [1.919, 5.554, 15.689], [3.846, 11.32, 15.596], [7.692, 4.038, 16.036], [1.92, 9.86, 15.934], [3.84, 4.038, 16.035], [5.767, 9.862, 15.942], [1.92, 2.811, 16.596], [3.843, 8.652, 16.568], [5.766, 2.817, 16.576], [7.691, 8.652, 16.569], [5.767, 7.426, 17.166], [7.686, 1.597, 17.147], [1.92, 7.425, 17.162], [3.847, 1.596, 17.148], [7.689, 5.919, 17.505], [1.92, 0.117, 17.484], [3.842, 5.918, 17.504], [5.766, 0.116, 17.49], [7.688, 3.559, 18.562], [1.918, 9.359, 18.573], [3.843, 3.557, 18.562], [5.767, 9.358, 18.573], [1.92, 2.051, 18.906], [3.842, 7.876, 18.917], [5.767, 2.053, 18.903], [7.69, 7.878, 18.919], [3.845, 0.823, 19.494], [5.767, 6.666, 19.489], [7.689, 0.822, 19.492], [1.919, 6.658, 19.481], [7.688, 5.436, 20.044], [1.919, 11.158, 20.114], [3.843, 5.436, 20.037], [5.77, 11.152, 20.116], [1.915, 3.925, 20.377], [3.841, 9.69, 20.456], [5.768, 3.924, 20.37], [7.692, 9.689, 20.467]]}, "structure_relaxed_in_r2scan": {"lattice_angstrom": [[7.693, 0.0, 0.0], [0.0, 11.539, 0.0], [0.004, -0.164, 36.106]], "species": ["Ga", "Ga", "Ga", "Ga", "Ni", "Ni", "Ni", "Ni", "Ga", "Ga", "Ga", "Ga", "Ni", "Ni", "Ni", "Ni", "Ga", "Ga", "Ga", "Ga", "Ga", "Ga", "Ga", "Ga", "Ni", "Ni", "Ni", "Ni", "Si", "Si", "Si", "Si", "Ni", "Si", "Si", "Ni", "Si", "Si", "Si", "Si", "Si", "Si", "Si", "Si", "Si", "Si", "Si", "Si", "Si", "Si", "Si", "Si", "Si", "Si", "Si", "Si", "Si", "Si", "Si", "Si", "Si", "Si", "Si", "Si", "Si", "Si", "Si", "Si", "Si", "Si", "Si", "Si", "Si", "Si", "Si", "Si", "Si", "Si", "Si", "Si", "Si", "Si", "Si", "Si", "Si", "Si", "Si", "Si", "Si", "Si", "Si", "Si", "Si", "Si", "Si", "Si", "Si", "Si", "Si", "Si", "Si", "Si", "Si", "Si", "Si", "Si", "Si", "Si", "Si", "Si", "Si", "Si", "Si", "Si", "Si", "Si", "Si", "Si", "Si", "Si", "Si", "Si", "Si", "Si", "Si", "Si", "Ni", "Ni", "Ni", "Ni", "Ni", "Ga", "Ga", "Ga", "Ga", "Ga", "Ga", "Ga", "Ga", "Ni", "Ni", "Ni", "Ni", "Ga", "Ga", "Ga", "Ga", "Ni", "Ni", "Ni", "Ni", "Ga", "Ga", "Ga", "Ga", "Ga", "Ga", "Ga", "Ga", "Ni", "Ni", "Ni", "Ni", "Ga", "Ga", "Ga", "Ga", "Ni", "Ni", "Ni", "Ni", "Ga", "Ga", "Ga", "Ga", "Ga", "Ga", "Ga", "Ga", "Ni", "Ni", "Ni", "Ni", "Ga", "Ga", "Ga", "Ga", "Ni", "Ni", "Ni", "Ni", "Ga", "Ga", "Ga", "Ga"], "cartesian_positions_angstrom": [[1.907, 1.753, -14.638], [5.765, 1.754, -14.632], [3.83, 7.579, -14.56], [0.009, 7.578, -14.541], [5.768, 6.112, -14.262], [1.918, 6.109, -14.283], [3.845, 0.258, -14.247], [7.683, 0.268, -14.232], [3.834, 4.824, -13.802], [7.698, 4.828, -13.773], [1.913, 10.678, -13.531], [5.772, 10.675, -13.512], [5.762, 3.624, -13.247], [1.917, 3.609, -13.218], [3.828, 9.414, -12.902], [0.012, 9.38, -12.86], [3.819, 2.148, -12.858], [-0.001, 2.192, -12.821], [5.74, 7.934, -12.727], [1.949, 7.863, -12.638], [5.746, 5.521, -11.816], [1.947, 5.464, -11.774], [7.681, 11.435, -11.464], [3.889, 11.421, -11.466], [3.845, 4.044, -11.506], [7.633, 4.146, -11.424], [1.904, 9.81, -11.218], [5.797, 9.793, -11.191], [0.03, 8.657, -10.544], [3.808, 8.876, -10.538], [3.841, 2.107, -10.257], [7.658, 2.152, -10.246], [5.501, 7.418, -10.163], [0.076, 6.145, -10.143], [3.914, 5.706, -9.993], [5.58, 3.843, -9.791], [5.888, 9.596, -8.976], [1.858, 9.587, -8.984], [1.905, 1.954, -8.925], [5.769, 1.753, -8.9], [1.95, 5.859, -8.69], [5.982, 5.743, -8.615], [1.901, -0.007, -7.593], [5.765, 11.45, -7.489], [1.907, 3.832, -7.489], [5.778, 7.747, -7.459], [5.761, 3.676, -7.443], [1.943, 7.797, -7.447], [3.808, -0.018, -6.16], [3.827, 3.843, -6.121], [3.856, 7.716, -6.105], [0.018, -0.008, -6.147], [0.004, 3.834, -6.116], [0.018, 7.716, -6.107], [3.846, 1.923, -4.76], [3.846, 5.77, -4.76], [3.846, 9.616, -4.76], [0.0, 1.923, -4.76], [0.0, 5.77, -4.76], [0.0, 9.616, -4.76], [5.77, 9.616, -3.4], [5.77, 1.923, -3.4], [5.77, 5.77, -3.4], [1.923, 9.616, -3.4], [1.923, 1.923, -3.4], [1.923, 5.77, -3.4], [5.77, 11.539, -2.04], [5.77, 3.846, -2.04], [5.77, 7.693, -2.04], [1.923, 11.539, -2.04], [1.923, 3.846, -2.04], [1.923, 7.693, -2.04], [0.0, 7.693, -0.68], [0.0, 0.0, -0.68], [0.0, 3.846, -0.68], [3.846, 7.693, -0.68], [3.846, 0.0, -0.68], [3.846, 3.846, -0.68], [0.0, 9.616, 0.68], [0.0, 1.923, 0.68], [0.0, 5.77, 0.68], [3.846, 9.616, 0.68], [3.846, 1.923, 0.68], [3.846, 5.77, 0.68], [1.923, 5.77, 2.04], [1.923, 9.616, 2.04], [1.923, 1.923, 2.04], [5.77, 5.77, 2.04], [5.77, 9.616, 2.04], [5.77, 1.923, 2.04], [1.923, 7.693, 3.4], [1.923, 11.539, 3.4], [1.923, 3.846, 3.4], [5.77, 7.693, 3.4], [5.77, 11.539, 3.4], [5.77, 3.846, 3.4], [3.846, 3.846, 4.76], [3.846, 7.693, 4.76], [3.846, 0.0, 4.76], [0.0, 3.846, 4.76], [0.0, 7.693, 4.76], [0.0, 0.0, 4.76], [3.845, 5.77, 6.107], [3.848, 9.633, 6.174], [3.846, 1.902, 6.094], [7.692, 5.77, 6.107], [7.69, 9.633, 6.174], [7.69, 1.902, 6.094], [5.768, 1.864, 7.437], [1.921, 1.866, 7.434], [1.922, 5.78, 7.467], [5.768, 5.782, 7.456], [5.769, 9.685, 7.588], [1.923, 9.67, 7.58], [1.921, 3.797, 8.709], [5.767, 3.795, 8.707], [5.768, 7.685, 8.831], [1.922, 7.676, 8.861], [1.924, 0.086, 8.981], [5.769, 0.09, 8.988], [3.839, 3.518, 10.088], [0.003, 3.517, 10.088], [0.04, 7.654, 10.238], [3.801, 7.651, 10.24], [7.689, 1.08, 10.529], [3.844, 1.081, 10.53], [5.768, 6.855, 10.95], [1.919, 11.514, 11.186], [5.766, 11.504, 11.189], [0.063, 5.498, 11.441], [3.779, 5.498, 11.443], [3.83, 9.87, 11.387], [0.007, 9.87, 11.386], [5.768, 4.241, 11.737], [1.92, 4.136, 11.827], [5.767, 1.806, 12.687], [1.918, 1.773, 12.729], [3.861, 7.492, 12.799], [7.671, 7.491, 12.799], [7.687, 0.299, 12.844], [3.844, 0.301, 12.845], [1.92, 6.074, 13.191], [5.765, 6.042, 13.254], [5.765, 10.541, 13.476], [1.919, 10.547, 13.482], [0.014, 4.852, 13.796], [3.824, 4.85, 13.795], [7.687, 9.408, 14.205], [3.844, 9.408, 14.205], [5.767, 3.581, 14.254], [1.919, 3.556, 14.302], [3.855, 2.096, 14.568], [7.676, 2.097, 14.568], [1.919, 7.924, 14.603], [5.766, 7.925, 14.626], [5.765, 5.555, 15.703], [7.687, 11.337, 15.584], [1.918, 5.564, 15.694], [3.844, 11.336, 15.586], [7.692, 4.052, 16.061], [1.92, 9.869, 15.935], [3.839, 4.051, 16.058], [5.766, 9.873, 15.945], [1.92, 2.81, 16.591], [3.843, 8.675, 16.585], [5.765, 2.817, 16.569], [7.69, 8.674, 16.584], [5.767, 7.437, 17.183], [7.685, 1.601, 17.168], [1.921, 7.438, 17.181], [3.848, 1.599, 17.174], [7.689, 5.936, 17.532], [1.919, 0.127, 17.494], [3.842, 5.934, 17.529], [5.769, 0.126, 17.504], [7.688, 3.583, 18.57], [1.919, 9.378, 18.586], [3.842, 3.58, 18.572], [5.767, 9.376, 18.588], [1.918, 2.074, 18.91], [3.842, 7.898, 18.928], [5.767, 2.079, 18.908], [7.687, 7.899, 18.931], [3.844, 0.834, 19.507], [5.765, 6.697, 19.529], [7.688, 0.834, 19.505], [1.917, 6.696, 19.523], [7.687, 5.461, 20.065], [1.916, 11.181, 20.132], [3.842, 5.46, 20.057], [5.77, 11.174, 20.136], [1.916, 3.951, 20.403], [3.842, 9.709, 20.49], [5.771, 3.956, 20.396], [7.69, 9.706, 20.5]]}}], "notes_on_the_results": {"notes": ["the chemical potentials given are in the middle of the range that the two crystals allow; the search could add or remove atoms at those, as if from a reservoir, and the interface energy includes what that gained; had the two crystals been their only source, with pure elements left over, the same cells would give about 1.2 J/m², or less if those elements reacted in turn"]}, "run_times": ["structure search with the learned potential PET-MAD, 4 runs (154 to 205 atoms): 938 to 1,592 s each on 16 vCPUs (AMD EPYC, Intel Xeon).", "r²SCAN relaxation in our DFT code, 4 runs (154 to 205 atoms): 98 to 406 s each on 16 vCPUs (AMD EPYC, Intel Xeon).", "r²SCAN single point in our DFT code (158 atoms): 1,148 s on 16 vCPUs (AMD EPYC).", "r²SCAN single point in our DFT code, 3 runs (154 to 205 atoms): 168 to 259 s each on 16 vCPUs (AMD EPYC)."]}